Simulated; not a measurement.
{"formula": "NbFeB3", "space_group": "Cmcm", "property": "orbital make-up of the electronic states", "method": {"name": "r²SCAN, with Löwdin's projections of the states", "program": "our DFT code", "known_error": "In our tests on 61 crystals, our DFT code and VASP agreed within 0.05 eV on a centre and 1 point on a share nine times in ten, but another choice of orbitals often changes a share by 10 to 60% of itself, and typically moves a centre by 0.1 eV, or by 0.3 for an early metal's d and 0.7 for a metal's p."}, "notes": ["Our DFT code projects the states on free atoms' orbitals, made orthogonal by Löwdin's method, and our own script averages over energy, so counts and shares are approximate.", "A shell's centre is the mean energy of the middle 80% of its filled states, over all its element's atoms, and its marks are the means around their 10% and 90% points. Its count includes its share of the bonds, so a formally empty shell has one too.", "Energies are from the Fermi level, and states are counted down to −12 eV, or −17 for Nb 4d and B 2p. A shell may have gaps between its marks, so its centre is a mean and needn't be a level. Weight in a distant band can pull a mark far out, and the centre too.", "Densities of states are of both spins, and are converged to about 5%, except beside narrow peaks and in dips. Those at the Fermi level are averaged over about 0.1 eV, so beside a steep edge they take in its tail.", "The rest of the states lies in shells that aren't named, such as most elements' outer s, or in no orbital, as between the atoms. Most metals' empty p shells aren't projected on, so their neighbours' counts and shares take in part of that weight.", "The remaining notes are on the crystal's structure and ground state.", "r²SCAN puts the magnetic metals Cr, Fe and Co too low in energy beside many of their compounds, so one that has been made can seem unstable, most of all where that element is among its competing phases.", "r²SCAN can give a metal moments that are too large, or that the real one lacks, and can choose the wrong order."], "caution": "The crystal's structure or ground state is in some doubt; see the notes after the results.", "values": {"filled_shells": {"Nb 4d": {"electrons_per_atom": 4.1, "centre_eV": -4.61, "lower_mark_eV": -10.1, "upper_mark_eV": -1.1}, "Fe 3d": {"electrons_per_atom": 6.7, "centre_eV": -2.73, "lower_mark_eV": -5.3, "upper_mark_eV": -0.7}, "B 2p": {"electrons_per_atom": 2.5, "centre_eV": -5.75, "lower_mark_eV": -10.3, "upper_mark_eV": -2.7}}, "states_at_the_fermi_level_per_eV_per_atom": 0.3, "mean_states_per_eV_per_atom_in_ranges_from_the_fermi_level": {"−1.5 to 0 eV": 0.35, "−0.3 to 0 eV": 0.26, "0 to 0.3 eV": 0.35, "0 to 1.5 eV": 0.4}, "shares_at_the_fermi_level_percent": {"Fe 3d": 55, "Nb 4d": 30, "B 2p": 12, "the rest": 3}, "states_at_the_fermi_level_per_eV_per_atom_of_its_element": {"Nb 4d": 0.45, "Fe 3d": 0.82, "B 2p": 0.062}}, "structure": {"cell": {"a": 3.232, "b": 18.007, "c": 3.032}, "sites": [["Nb", "4c", 0, 0.0756, 0.25], ["Fe", "4c", 0, 0.7959, 0.25], ["B", "4c", 0, 0.3721, 0.25], ["B", "4c", 0, 0.4745, 0.25], ["B", "4c", 0, 0.6806, 0.25]], "relaxed_in": "r²SCAN", "starting_structure": "a calculated one, made by putting other elements into a structure from the Materials Project or the Crystallography Open Database and relaxing it with the learned potential PET-OMat"}, "ground_state": {"method": "r²SCAN", "program": "our DFT code", "energy_above_hull_meV_per_atom": 24, "magnetic_order": "antiferromagnetic"}, "notes_on_the_results": {"notes": ["Within 1.5 eV of the Fermi level the density of states, per eV and atom and averaged over about 0.1 eV, is highest (0.61) at −0.90 eV. It stays above half of that from −1.13 to −0.53 eV. Within 1.5 eV of the Fermi level it is lowest (0.25) at −1.25 eV.", "The remaining notes are on the crystal's structure and ground state.", "A non-collinear magnetic order, of which none was calculated, is likely to be lower.", "In its magnetic order, a distortion shifts atoms by up to 0.02 Å, which is averaged out in the structure that is given."]}, "run_times": {"this_property": ["Our DFT code, r²SCAN single point with density of states (20 atoms, 288 k-points, 1,936-point k-mesh for the density of states, spin-polarised): 74 s on 16 vCPUs (AMD EPYC)."]}}